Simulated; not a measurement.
{"formula": "C5H4N4O", "space_group": "P2_1/c", "property": "electric field gradients and quadrupole couplings", "method": {"name": "r²SCAN+rVV10", "program": "dft", "known_error": "In our tests on 74 crystals, 83 quadrupole couplings of various elements lay typically 10% from the measured ones, and within 25% four times in five, though small ones can be far off."}, "notes": ["The gradients are for atoms at rest. Vzz is the tensor's principal value of largest size. A coupling is the size of eQVzz/h, for the isotope's tabulated quadrupole moment Q (Stone, IAEA, INDC(NDS)-0833, 2021). A site's number counts its element's sites in the structure's order.", "Our tests had no ²H, and no ¹⁴N in a molecule. Where water or a CH₃, NH₃ or NH₄ group turns, a measured coupling is an average, and can be far smaller.", "The remaining notes are on the crystal's structure and ground state.", "In a crystal of molecules, the gap in r²SCAN+rVV10 was typically 35 to 45% narrower than by G₀W₀ in our tests."], "caution": "The crystal's structure or ground state is in some doubt; see the notes after the results.", "values": {"sites": {"C1": {"Vzz_1e21_V_per_m2": 2.65, "asymmetry": 0.2}, "C2": {"Vzz_1e21_V_per_m2": 4.05, "asymmetry": 0.22}, "C3": {"Vzz_1e21_V_per_m2": 3.42, "asymmetry": 0.78}, "C4": {"Vzz_1e21_V_per_m2": -1.78, "asymmetry": 0.58}, "C5": {"Vzz_1e21_V_per_m2": -2.0, "asymmetry": 0.13}, "H1": {"Vzz_1e21_V_per_m2": 2.68, "asymmetry": 0.05, "isotope": "2H", "quadrupole_coupling_size_MHz": 0.185, "highest_NQR_line_MHz": 0.141}, "H2": {"Vzz_1e21_V_per_m2": 2.88, "asymmetry": 0.06, "isotope": "2H", "quadrupole_coupling_size_MHz": 0.199, "highest_NQR_line_MHz": 0.152}, "H3": {"Vzz_1e21_V_per_m2": 2.79, "asymmetry": 0.07, "isotope": "2H", "quadrupole_coupling_size_MHz": 0.193, "highest_NQR_line_MHz": 0.148}, "H4": {"Vzz_1e21_V_per_m2": 1.57, "asymmetry": 0.35, "isotope": "2H", "quadrupole_coupling_size_MHz": 0.109, "highest_NQR_line_MHz": 0.091}, "O": {"Vzz_1e21_V_per_m2": 25.6, "asymmetry": 0.61, "isotope": "17O", "quadrupole_coupling_size_MHz": 15.8, "highest_NQR_line_MHz": 4.46}, "N1": {"Vzz_1e21_V_per_m2": -8.55, "asymmetry": 0.41, "Vzz_axis": "at 65° to its shortest bond (to N)", "isotope": "14N", "quadrupole_coupling_size_MHz": 4.22, "highest_NQR_line_MHz": 3.61}, "N2": {"Vzz_1e21_V_per_m2": -6.78, "asymmetry": 0.19, "Vzz_axis": "at 55° to its shortest bond (to C)", "isotope": "14N", "quadrupole_coupling_size_MHz": 3.35, "highest_NQR_line_MHz": 2.67}, "N3": {"Vzz_1e21_V_per_m2": -9.37, "asymmetry": 0.59, "Vzz_axis": "at 88° to its shortest bond (to N)", "isotope": "14N", "quadrupole_coupling_size_MHz": 4.63, "highest_NQR_line_MHz": 4.16}, "N4": {"Vzz_1e21_V_per_m2": -9.19, "asymmetry": 0.64, "Vzz_axis": "at 46° to its shortest bond (to N)", "isotope": "14N", "quadrupole_coupling_size_MHz": 4.54, "highest_NQR_line_MHz": 4.13}}}, "structure": {"cell": {"a": 3.67, "b": 20.728, "c": 6.986, "beta": 95.22}, "sites": [["C", "4e", 0.0481, 0.0867, 0.0902], ["C", "4e", 0.0926, 0.0557, 0.2661], ["C", "4e", 0.1909, 0.1488, 0.0662], ["C", "4e", 0.2862, 0.0901, 0.4143], ["C", "4e", 0.415, 0.1519, 0.3746], ["H", "4e", 0.0203, 0.5082, 0.2111], ["H", "4e", 0.1031, 0.5646, 0.5328], ["H", "4e", 0.1505, 0.1723, 0.9275], ["H", "4e", 0.3948, 0.7412, 0.3589], ["O", "4e", 0.2228, 0.7256, 0.9179], ["N", "4e", 0.3871, 0.0761, 0.6033], ["N", "4e", 0.3761, 0.1825, 0.206], ["N", "4e", 0.4162, 0.6713, 0.955], ["N", "4e", 0.4318, 0.6253, 0.8207]], "relaxed_in": "r²SCAN+rVV10", "starting_structure": "a measured one from the Crystallography Open Database"}, "ground_state": {"method": "r²SCAN+rVV10", "program": "dft", "energy_above_hull_meV_per_atom": 407, "magnetic_order": "none"}, "notes_on_the_results": {"notes": ["By Löwdin's projections, N1's p orbital along the axis of Vzz holds 1.53 electrons, and the two across it 1.11 each on average; N3's p orbital along the axis of Vzz holds 1.47 electrons, and the two across it 1.05 each on average; N4's p orbital along the axis of Vzz holds 1.47 electrons, and the two across it 1.05 each on average. These counts move charge from anions to cations, so they compare only between sites with like neighbours, and to about 0.03 electron. In our tests such counts followed large changes of a gradient, but not always those of about 10%.", "The remaining notes are on the crystal's structure and ground state.", "Another structure of this formula, a measured one (COD 2214388) in space group P2_1/c too, made of separate C₅H₄ON₄ molecules whose atoms are bonded differently, lies 272 meV per atom below the crystal."]}, "run_times": {"this_property": ["r²SCAN+rVV10 single point with electric field gradients (56 atoms, 100 k-points): 14 s on 16 vCPUs (AMD EPYC).", "r²SCAN+rVV10 single point (56 atoms, 100 k-points): 36 s on 16 vCPUs (AMD EPYC).", "Together these used 13 vCPU-minutes."]}}